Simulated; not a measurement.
{"material": "amorphous SiO₂/largely crystalline HfO₂ with an oxide layer of Hg, at 10.9×10¹⁴ cations/cm²", "family": "thinner and thicker dipole layers between amorphous silica and largely crystalline hafnia", "design": {"dopant": "Hg", "codopant": null, "share": 50, "cations": 12}, "added_cations_1e14_per_cm2": {"Hg": 10.88}, "method": "Learned potentials made this structure. NEP89 quenched the two films, and PET-MAD relaxed them, and then, with every mass set to 25 u, melted the middle of the stack at 5000 K, held it at 3200 K for 4.5 ps, cooled it to 1400 K in 9 ps and then to 100 K, and relaxed it. r²SCAN at 500 eV (PAW, Γ point, dipole correction) then relaxed it for up to 12 steps, towards 0.12 eV/Å. Atoms tagged 0 stayed where the potentials put them, and those tagged 2 moved as one body. The undoped stacks' and crystalline oxides' values were calculated beforehand in the DFT code, with the same PAW files. A threshold shift is the vacuum step of a blank, which is the same stack with a layer of HfO₂, less this stack's. The blank's layer has as many cations as this one. What HSE06 adds to the blank is taken from a blank with eight. No cell was tested for whether bonds still join the silica to the hafnia.", "check_against_measurements": "At this dose the method failed its check. With La, Al and Y, mean shifts from the blank were 0.37 V off, where predicting no shift gives 0.29, though the three came out in the measured order. From the stack with no layer, which wasn't the check's zero, they were 0.20 V off. The measured values were interpolated or scaled from other doses, and the other elements and quantities are unchecked at this one. No measured shift was compared for Hg.", "limits": "There is no silicon channel, gate metal or fixed charge, and the layer was put at the interface by hand. The potentials have no explicit long-range electrostatics. PET-MAD's energies favour large dipoles more than r²SCAN's do, so it probably exaggerates differences between layers. The slab's free faces can set its gap. The melt's height is fixed by an assumed volume for each oxide, which the added thickness mostly repeats.", "note": "This is one small glass. Its step scatters from glass to glass by 0.6 to 1.2 V, depending on the layer, so only the mean of many is a prediction. A state's shares are as the DFT code divides it among the atoms, and another division would give other shares.", "zero_of_the_shifts": "The blank only adds HfO₂ to HfO₂, which should shift nothing, yet its vacuum step lies 0.41 ± 0.05 V from that of the stack with no layer, for an unknown cause. So the zero of these shifts is unsure by about that much, and those from the blank were mostly more negative than the measured ones.", "r2SCAN": {"vacuum_step_hafnia_less_silica_eV": -0.232, "slab_gap_eV": 0.26, "highest_filled_state_shares": {"Si": 0.0, "O": 0.92, "Hf": 0.04, "Hg": 0.03}, "lowest_empty_state_shares": {"Si": 0.0, "O": 0.78, "Hf": 0.03, "Hg": 0.19}, "threshold_shift_V": -1.291, "largest_force_left_eV_per_angstrom": 0.321, "dopants": {"Hg": {"effective_coordination_number": 2.24, "oxygen_bond_angstrom": 2.058, "share_of_its_oxygens_on_Si": 0.11, "share_of_its_oxygens_on_Hf": 0.61}}, "Si_O_Si_bridges": 47, "oxygens_on_one_Si": 2, "O_O_bonds": 0}, "structure_from_the_learned_potentials": {"cell_angstrom": [10.5, 10.5, 30.0], "elements": "Si O O O O O O O O O Si Si O Si O O O O O Si O O Si Si Si O O Si O O O O O Si Si Si Si O O O Si O Si O O Si O Si O O O O O O O Si Si O O Si O Si Si O O Si O O O O O Si Hf Hf O Hf Hf O O O Hf O Hf O O O O O O O O O O O Hf Hf O O O O O O O O O O O Hf O O O Hf O Hf Hf O Hf O O Hf O Hf Hf O O Hf O O Hf O O Hf Hf O Hf O O O Hf O Hf O O Hf O O Hg Hg Hg O O O Hg Hg O Hg Hg O Hg O O O O O Hg Hg Hg Hg", "tags": "010010000000111110100001100110100011110101010110101010110010011000011110111212122212222222211122112221121221121212111212122211122111212111121221111111111111111111111111", "positions_angstrom": [[1.001, 0.464, 6.094], [0.735, 9.298, 9.835], [0.733, 9.462, 5.467], [10.414, 1.648, 5.752], [2.692, 8.725, 11.581], [9.079, 9.995, 8.431], [3.467, 5.588, 7.306], [7.79, 6.24, 5.106], [2.524, 7.428, 5.481], [0.857, 7.606, 7.419], [3.625, 1.691, 6.558], [9.263, 5.832, 5.688], [9.486, 1.995, 12.109], [4.194, 9.231, 11.353], [1.684, 0.983, 15.515], [7.558, 3.85, 12.007], [7.213, 6.476, 11.544], [1.061, 4.887, 7.655], [0.894, 0.128, 12.067], [0.24, 6.236, 8.049], [2.949, 3.075, 7.044], [9.174, 3.035, 7.785], [0.988, 7.881, 5.816], [8.06, 5.153, 11.19], [2.4, 4.094, 11.071], [4.939, 6.402, 5.158], [7.831, 2.153, 5.728], [0.401, 1.572, 11.417], [0.102, 6.489, 9.616], [4.55, 7.909, 7.238], [4.926, 1.611, 10.303], [6.599, 3.22, 7.785], [0.977, 0.293, 7.7], [2.572, 4.368, 7.918], [7.978, 2.332, 11.575], [0.052, 10.461, 8.948], [0.28, 6.337, 11.21], [7.399, 8.906, 10.272], [10.41, 6.859, 5.096], [5.27, 8.11, 11.793], [3.802, 6.824, 6.273], [7.934, 2.275, 9.952], [9.294, 2.764, 6.162], [8.007, 4.796, 9.588], [5.089, 1.95, 5.89], [6.45, 7.664, 10.785], [2.654, 4.009, 9.473], [7.906, 3.385, 8.763], [1.533, 2.746, 11.549], [3.947, 0.714, 7.791], [4.497, 10.488, 12.298], [9.305, 6.053, 7.313], [0.068, 1.297, 9.862], [6.349, 5.993, 7.268], [0.348, 7.818, 11.914], [5.216, 1.409, 11.941], [7.565, 9.588, 8.762], [6.233, 4.165, 5.331], [3.665, 5.278, 17.291], [6.339, 5.727, 5.661], [6.504, 0.295, 8.536], [4.951, 0.508, 9.07], [1.146, 9.149, 11.388], [2.498, 0.951, 5.646], [7.126, 8.416, 7.743], [6.422, 2.822, 6.198], [9.533, 4.225, 5.436], [9.532, 5.488, 11.746], [5.687, 7.034, 9.516], [1.577, 5.439, 11.493], [4.441, 9.633, 9.794], [5.906, 7.376, 7.973], [1.81, 2.715, 20.738], [10.425, 0.156, 19.56], [7.058, 9.368, 21.309], [8.82, 6.977, 24.475], [5.311, 7.916, 20.764], [1.816, 8.232, 22.891], [3.501, 9.378, 21.207], [1.819, 0.257, 23.086], [3.568, 9.644, 23.375], [5.318, 8.232, 22.893], [1.727, 9.965, 17.036], [0.072, 5.828, 24.899], [3.568, 3.021, 24.846], [8.819, 5.505, 23.089], [0.069, 8.267, 24.848], [5.317, 2.981, 22.889], [7.064, 3.02, 24.845], [7.068, 8.27, 24.85], [3.57, 0.581, 24.899], [7.119, 4.959, 17.264], [3.573, 1.628, 21.027], [1.726, 9.149, 19.028], [3.569, 4.392, 23.374], [0.069, 9.642, 23.377], [8.536, 6.731, 19.036], [5.331, 4.05, 19.259], [0.069, 3.019, 24.844], [7.068, 0.58, 24.904], [1.819, 2.982, 22.89], [8.791, 4.108, 19.209], [8.703, 1.364, 19.268], [3.569, 5.83, 24.902], [3.531, 6.879, 20.925], [8.818, 8.232, 22.893], [5.32, 0.256, 23.085], [3.638, 5.379, 19.47], [7.079, 4.15, 21.202], [5.318, 5.506, 23.086], [8.704, 9.386, 19.326], [7.068, 9.642, 23.379], [1.81, 6.377, 19.175], [1.82, 6.977, 24.473], [5.325, 2.765, 20.787], [4.854, 2.036, 16.096], [7.066, 0.174, 19.782], [8.818, 0.256, 23.09], [1.805, 1.128, 19.236], [5.319, 1.727, 24.473], [5.341, 6.575, 19.174], [8.818, 1.728, 24.474], [5.318, 6.977, 24.475], [7.067, 5.831, 24.899], [3.566, 4.169, 21.235], [3.617, 0.126, 19.62], [8.641, 2.956, 15.228], [0.069, 0.58, 24.9], [1.82, 1.729, 24.473], [0.004, 6.922, 21.022], [5.354, 1.312, 19.262], [1.712, 7.889, 20.701], [7.067, 4.393, 23.374], [10.489, 6.019, 15.304], [0.07, 4.393, 23.374], [0.048, 1.612, 20.972], [5.382, 9.344, 19.36], [7.033, 6.818, 21.058], [8.782, 7.889, 20.708], [1.821, 5.507, 23.083], [8.856, 2.816, 20.76], [3.565, 8.271, 24.845], [8.818, 2.982, 22.891], [7.067, 5.404, 19.476], [0.107, 9.415, 21.193], [0.157, 4.033, 21.249], [5.726, 5.827, 16.091], [6.773, 2.52, 15.757], [8.236, 10.015, 16.695], [7.06, 1.631, 21.162], [4.559, 6.734, 14.722], [4.667, 2.347, 13.12], [3.186, 1.628, 14.306], [5.656, 10.194, 16.904], [3.845, 4.294, 11.702], [4.206, 5.499, 13.233], [10.218, 1.687, 15.307], [6.844, 1.327, 12.116], [9.894, 7.934, 14.922], [3.624, 10.392, 17.484], [1.691, 8.429, 15.874], [10.374, 0.052, 17.451], [2.341, 3.685, 19.004], [9.255, 9.818, 14.775], [0.025, 5.315, 19.145], [2.496, 6.708, 16.523], [3.602, 2.862, 17.527], [8.899, 5.352, 16.327]]}, "structure_after_r2SCAN": {"cell_angstrom": [10.5, 10.5, 30.0], "elements": "Si O O O O O O O O O Si Si O Si O O O O O Si O O Si Si Si O O Si O O O O O Si Si Si Si O O O Si O Si O O Si O Si O O O O O O O Si Si O O Si O Si Si O O Si O O O O O Si Hf Hf O Hf Hf O O O Hf O Hf O O O O O O O O O O O Hf Hf O O O O O O O O O O O Hf O O O Hf O Hf Hf O Hf O O Hf O Hf Hf O O Hf O O Hf O O Hf Hf O Hf O O O Hf O Hf O O Hf O O Hg Hg Hg O O O Hg Hg O Hg Hg O Hg O O O O O Hg Hg Hg Hg", "tags": "010010000000111110100001100110100011110101010110101010110010011000011110111212122212222222211122112221121221121212111212122211122111212111121221111111111111111111111111", "positions_angstrom": [[1.001, 0.464, 6.094], [0.734, 9.292, 9.833], [0.733, 9.462, 5.467], [10.414, 1.648, 5.752], [2.706, 8.733, 11.572], [9.079, 9.995, 8.431], [3.467, 5.588, 7.306], [7.79, 6.24, 5.106], [2.524, 7.428, 5.481], [0.857, 7.606, 7.419], [3.625, 1.691, 6.558], [9.263, 5.832, 5.688], [9.502, 1.991, 12.093], [4.207, 9.241, 11.359], [2.047, 1.012, 15.714], [7.574, 3.836, 12.005], [7.216, 6.462, 11.532], [1.061, 4.887, 7.655], [0.922, 0.13, 12.051], [0.24, 6.236, 8.049], [2.949, 3.075, 7.044], [9.174, 3.035, 7.785], [0.988, 7.881, 5.816], [8.074, 5.145, 11.188], [2.416, 4.086, 11.067], [4.939, 6.402, 5.158], [7.831, 2.153, 5.728], [0.424, 1.568, 11.414], [0.109, 6.475, 9.616], [4.55, 7.909, 7.238], [4.943, 1.62, 10.29], [6.599, 3.22, 7.785], [0.977, 0.293, 7.7], [2.572, 4.368, 7.918], [8.001, 2.32, 11.56], [0.055, 10.459, 8.951], [0.304, 6.324, 11.208], [7.403, 8.903, 10.27], [10.41, 6.859, 5.096], [5.285, 8.121, 11.8], [3.802, 6.824, 6.273], [7.939, 2.271, 9.94], [9.294, 2.764, 6.162], [8.017, 4.792, 9.589], [5.089, 1.95, 5.89], [6.454, 7.662, 10.787], [2.642, 3.994, 9.466], [7.906, 3.385, 8.763], [1.551, 2.744, 11.547], [3.947, 0.714, 7.791], [4.518, 10.509, 12.293], [9.305, 6.053, 7.313], [0.081, 1.296, 9.858], [6.349, 5.993, 7.268], [0.371, 7.805, 11.902], [5.256, 1.411, 11.916], [7.565, 9.588, 8.762], [6.233, 4.165, 5.331], [4.009, 5.134, 17.424], [6.339, 5.727, 5.661], [6.504, 0.295, 8.536], [4.954, 0.508, 9.066], [1.157, 9.148, 11.385], [2.498, 0.951, 5.646], [7.126, 8.416, 7.743], [6.422, 2.822, 6.198], [9.533, 4.225, 5.436], [9.546, 5.483, 11.745], [5.686, 7.039, 9.517], [1.601, 5.43, 11.499], [4.45, 9.638, 9.799], [5.906, 7.376, 7.973], [2.186, 2.507, 20.816], [10.761, 0.01, 19.512], [7.441, 9.208, 21.335], [9.236, 6.818, 24.507], [5.74, 7.806, 20.792], [2.232, 8.073, 22.923], [3.954, 9.225, 21.231], [2.235, 0.098, 23.118], [3.984, 9.485, 23.407], [5.734, 8.073, 22.925], [2.17, 9.858, 17.092], [0.488, 5.669, 24.931], [3.984, 2.862, 24.878], [9.235, 5.346, 23.121], [0.485, 8.108, 24.88], [5.733, 2.822, 22.922], [7.481, 2.861, 24.877], [7.484, 8.111, 24.882], [3.986, 0.422, 24.931], [7.551, 4.96, 17.342], [3.98, 1.465, 21.034], [2.295, 9.023, 19.044], [3.985, 4.234, 23.406], [0.485, 9.483, 23.409], [9.223, 6.432, 19.121], [5.728, 3.911, 19.298], [0.485, 2.86, 24.876], [7.484, 0.421, 24.936], [2.235, 2.823, 22.922], [9.296, 3.919, 19.198], [9.078, 1.22, 19.266], [3.985, 5.671, 24.934], [3.944, 6.734, 20.938], [9.234, 8.073, 22.925], [5.737, 0.097, 23.117], [4.056, 5.241, 19.556], [7.518, 3.991, 21.188], [5.734, 5.348, 23.118], [9.093, 9.192, 19.368], [7.484, 9.484, 23.411], [2.15, 6.321, 19.181], [2.236, 6.818, 24.505], [5.735, 2.59, 20.821], [5.079, 2.2, 16.112], [7.458, 0.005, 19.812], [9.234, 0.097, 23.122], [2.234, 1.024, 19.214], [5.735, 1.569, 24.505], [5.767, 6.418, 19.23], [9.234, 1.569, 24.506], [5.734, 6.819, 24.507], [7.483, 5.672, 24.931], [3.951, 3.988, 21.223], [4.055, -0.024, 19.636], [8.972, 2.876, 15.545], [0.485, 0.421, 24.932], [2.236, 1.57, 24.505], [0.488, 6.745, 21.095], [5.791, 1.174, 19.293], [2.155, 7.799, 20.768], [7.483, 4.234, 23.406], [11.061, 5.825, 15.508], [0.486, 4.234, 23.406], [0.436, 1.419, 20.986], [5.802, 9.187, 19.333], [7.523, 6.698, 20.975], [9.289, 7.77, 20.819], [2.237, 5.348, 23.115], [9.257, 2.62, 20.826], [3.981, 8.112, 24.877], [9.234, 2.823, 22.923], [7.463, 5.239, 19.524], [0.529, 9.251, 21.164], [0.538, 3.861, 21.27], [6.111, 5.646, 16.114], [7.052, 2.518, 15.993], [8.28, 9.774, 15.7], [7.478, 1.461, 21.2], [4.883, 6.454, 14.766], [4.759, 2.392, 13.081], [3.408, 1.666, 14.386], [5.969, 10.138, 16.764], [3.887, 4.284, 11.631], [4.404, 5.296, 13.25], [10.577, 1.672, 15.627], [6.885, 1.285, 12.088], [10.518, 7.721, 14.98], [4.054, 10.436, 17.49], [2.236, 8.362, 15.866], [10.827, -0.125, 17.478], [2.401, 3.685, 19.082], [9.966, 9.605, 14.565], [0.492, 5.11, 19.257], [2.951, 6.628, 16.6], [3.716, 2.796, 17.572], [9.361, 5.278, 16.421]]}, "run_times": ["melt and quench of 2 cells with the learned potential PET-MAD, 64 runs (168 atoms): 2,185 to 7,542 s each on 4 vCPUs (AMD EPYC, Intel Xeon).", "r²SCAN relaxation, 117 runs (168 atoms): 182 to 1,627 s each on 16 vCPUs (AMD EPYC, Intel Xeon).", "HSE06 single point, 3 runs (168 atoms): 560 to 1,955 s each on 16 vCPUs (AMD EPYC, Intel Xeon)."]}